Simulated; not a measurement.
{"formula": "LaPd2Cu3", "space_group": "Cmmm", "property": "electric field gradients and quadrupole couplings", "method": {"name": "r²SCAN", "program": "our DFT code", "known_error": "In our tests on 74 crystals, 83 quadrupole couplings of various elements lay typically 10% from the measured ones, and within 25% four times in five, though small ones can be far off."}, "notes": ["The gradients are for atoms at rest. Vzz is the tensor's principal value of largest size. A coupling is the size of eQVzz/h, for the isotope's tabulated quadrupole moment Q (Stone, IAEA, INDC(NDS)-0833, 2021). A site's number counts its element's sites in the structure's order.", "The gradient at Pd is what is left of large parts that cancel. In our repeats of gradients over 0.3 × 10²¹ V/m² that passed our other checks, our DFT code's and VASP's sizes differed by over a quarter at 3 of 36 sites of Pd and 12 of 55 of Pt."], "caution": "Some of these results are doubtful; see the notes after them.", "structure": {"cell": {"a": 5.524, "b": 8.809, "c": 4.075}, "sites": [["La", "2a", 0, 0, 0], ["Pd", "4f", 0.25, 0.25, 0.5], ["Cu", "2c", 0.5, 0, 0.5], ["Cu", "4i", 0, 0.3471, 0]], "relaxed_in": "r²SCAN", "starting_structure": "a guess, made by putting other elements into another crystal's structure, and relaxing or resizing it with learned potentials"}, "values": {"sites": {"La": {"Vzz_1e21_V_per_m2": 9.12, "asymmetry": 0.34, "isotope": "139La", "quadrupole_coupling_size_MHz": 45.4, "highest_NQR_line_MHz": 9.62}, "Pd": {"Vzz_1e21_V_per_m2": -11.8, "asymmetry": 0.7, "isotope": "105Pd", "quadrupole_coupling_size_MHz": 188, "highest_NQR_line_MHz": 52.2}, "Cu1": {"Vzz_1e21_V_per_m2": -4.73, "asymmetry": 0.72, "Vzz_axis": "along b", "isotope": "63Cu", "quadrupole_coupling_size_MHz": 25.2, "highest_NQR_line_MHz": 13.6}, "Cu2": {"Vzz_1e21_V_per_m2": -5.01, "asymmetry": 0.23, "Vzz_axis": "along c", "isotope": "63Cu", "quadrupole_coupling_size_MHz": 26.7, "highest_NQR_line_MHz": 13.5}}}, "ground_state": {"method": "r²SCAN", "program": "our DFT code", "energy_above_hull_meV_per_atom": 0, "magnetic_order": "none"}, "notes_on_the_results": {"notes": ["By Löwdin's projections, Cu1's d orbitals hold 9.75 electrons, and dxy + dx²−y² − (dxz + dyz)/2 − dz² is +0.01, with z along the axis of Vzz; Cu2's d orbitals hold 9.74 electrons, and dxy + dx²−y² − (dxz + dyz)/2 − dz² is +0.01, with z along the axis of Vzz. These counts move charge from anions to cations, so they compare only between sites with like neighbours, and to about 0.03 electron. A positive imbalance makes Vzz more positive, but uneven p orbitals, which aren't counted, often outweigh it.", "At La and Pd, a coarser mesh of k-points may change the gradient by up to a quarter, or by 0.04 × 10²¹ V/m² where it is small."]}, "run_times": {"this_property": ["Our DFT code, r²SCAN single point with electric field gradients (6 atoms, 3,840 k-points): 27 s on 16 vCPUs (AMD EPYC).", "Our DFT code, r²SCAN single point with electric field gradients (6 atoms, 1,872 k-points): 41 s on 4 vCPUs (AMD EPYC).", "Our DFT code, r²SCAN single point (6 atoms, 864 k-points): 40 s on 4 vCPUs (AMD EPYC).", "Together these used 13 vCPU-minutes."]}}